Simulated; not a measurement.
{"formula": "SrCr2O4", "space_group": "Pmmn", "property": "a calculation that gave no result", "of": {"calculation": "magnetocrystalline anisotropy", "settings": {"functional": "r2SCAN", "self-consistent": false}}, "method": {"name": "magnetocrystalline anisotropy, for the crystal as relaxed in r²SCAN+U (U = 1 eV on Cr)", "program": "dft"}, "notes": ["The remaining notes are on the crystal's structure and ground state.", "In our tests on oxides, the gap in r²SCAN with a U missed measured ones by 0.5 eV on average, and was about as often too wide as too narrow.", "r²SCAN+U can choose the wrong magnetic order, or give one to a crystal that really has none."], "caution": "The crystal's structure or ground state is in some doubt; see the notes after the results.", "structure": {"origin_choice": 2, "cell": {"a": 5.88, "b": 11.648, "c": 5.133}, "sites": [["Sr", "2a", 0.25, 0.25, 0.1387], ["Sr", "2b", 0.25, 0.75, 0.4557], ["Cr", "4c", 0, 0, 0], ["Cr", "4e", 0.25, 0.0068, 0.5036], ["O", "4e", 0.25, 0.0915, 0.8346], ["O", "4e", 0.25, 0.5849, 0.1731], ["O", "8g", 0.003, 0.594, 0.6662]], "relaxed_in": "r²SCAN+U (U = 1 eV on Cr)", "starting_structure": "a measured one from the Crystallography Open Database"}, "ground_state": {"method": "r²SCAN+U", "program": "dft", "energy_above_hull_meV_per_atom": 0, "magnetic_order": "antiferromagnetic"}, "notes_on_the_results": {"notes": ["The anisotropy is not settled, since the spins' response to spin–orbit coupling comes out unstable. An unstable response may be the method's fault, or the calculated collinear order may be no minimum.", "The remaining notes are on the crystal's structure and ground state.", "In its magnetic order, a distortion shifts atoms by up to 0.04 Å, which is averaged out in the structure that is given."]}, "run_times": {"this_calculation": ["r²SCAN single point with force-theorem magnetic anisotropy, stopped by an error, 3 runs (28 atoms, 24 k-points, spin-polarised): 81 s to 2.6 min each on 16 vCPUs (AMD EPYC), summing to 5.4 min."]}}